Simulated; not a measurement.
{"formula": "Sc3AsP2", "space_group": "P-3m1", "property": "surface energy and work function", "of": {"face": "(1 0 -1 2)", "termination": "Sc3AsP2, with Sc3AsP2 at 2.69 Å beneath it as cut"}, "method": {"name": "r²SCAN on a slab", "program": "dft", "known_error": "In our r²SCAN tests, work functions were 0.2 eV too low on average and up to 0.7 (37 faces of 16 crystals), and five elements' mean surface energies within 21% of measurement; compounds' are untested."}, "notes": ["The surface stress is rough: in our test on one face of a metal, it went from 0.8 to 1.9 N/m with the mesh and the thickness.", "The cut breaks 9.2 Sc–P (2.66 to 2.67 Å) and 4.6 Sc–As (2.72 Å) bonds per nm², for the two new faces together.", "The slab is bare and stoichiometric. A learned potential (PET-OMat) chose its cut and starting positions, from which r²SCAN relaxed it. A reconstruction may have been missed, and no other thickness was tried."], "structure": {"cell": {"a": 3.796, "c": 9.306}, "sites": [["Sc", "1a", 0, 0, 0], ["Sc", "2d", "1/3", "2/3", 0.3268], ["As", "1b", 0, 0, 0.5], ["P", "2d", "1/3", "2/3", 0.836]], "relaxed_in": "r²SCAN", "starting_structure": "a calculated one from the Open Quantum Materials Database", "slab": {"atoms": 30, "thickness_A": 13.4, "surface_cell": {"a": 3.8, "b": 11.39, "gamma": 90.0}}}, "values": {"surface_energy_J_per_m2": 0.8, "work_function_eV": 4.36, "tensile_surface_stress_averaged_over_directions_N_per_m": 1.8, "outer_atoms_move_out_from_slab_middle_A": {"Sc": -0.1, "P": 0.04, "As": 0.14}}, "ground_state": {"method": "r²SCAN", "program": "dft", "energy_above_hull_meV_per_atom": 3, "magnetic_order": "none"}, "run_times": {"this_property": ["The learned potential PET-OMat, first guess at the structure, which DFT may not use (6 atoms): 7 s on 4 vCPUs (Intel Xeon).", "The learned potential PET-OMat, screening and relaxations of candidate slabs, 3 runs (at most 112 atoms): from 34 s (1 face) to 2.2 min (14 faces) on 16 vCPUs, summing to 3.4 min.", "r²SCAN relaxation in a fixed cell, 3 runs (cell with vacuum): from 17 s (24 atoms, 60 k-points, 5 steps) to 82 s (30 atoms, 40 k-points, 4 steps) on 16 vCPUs, summing to 2.2 min.", "r²SCAN single point, 4 runs: from 16 s (12 atoms, 945 k-points) to 39 s (30 atoms, 75 k-points, cell with vacuum) on 16 vCPUs, summing to 95 s.", "r²SCAN single point, 2 runs (6 atoms): 74 s (1,800 k-points) and 80 s (1,875 k-points) on 4 vCPUs (Intel Xeon).", "Together these used 2.1 vCPU-hours.", "These runs were for 3 cuts of its faces together."]}}